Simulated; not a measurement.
{"formula": "Cs2NiPu3O12", "space_group": "R-3m", "property": "magnetic ground state among collinear orders", "method": {"name": "r²SCAN", "program": "dft", "known_error": "On compounds of Ce, Yb and the actinides in our tests, it told rightly whether a magnet has a net moment or is an antiferromagnet in 29 of 41, and gave moments to 30 of 43 that have no magnetic order."}, "notes": ["The moments are spins alone, and a site's is that within a sphere whose radius is about 0.4 of its atom's shortest bond.", "A label such as O1 counts that element's sites, in the structure's order.", "The values with spin–orbit coupling rest on a further run, with no atom moved and the spins started along c. All the others leave it out. A small change in an actinide's spin doesn't show that the coupling matters little.", "A partly filled 5f shell has several states in r²SCAN, and a calculation can end in one that is up to 0.1 eV per atom above the lowest, with another gap and another ranking of the magnetic orders.", "The moments on plutonium are the spins alone, without the orbital moment, which opposes the spin and is usually as large or larger. The real moments on plutonium, and their order, may be quite different, or they may vanish.", "r²SCAN puts the filled 5f levels of plutonium too high and the empty ones too low, so the real gap may be much wider than r²SCAN's, as it was by 1.5 to 2 eV in our tests of three dioxides.", "With spin–orbit coupling a gap in r²SCAN is usually too narrow, so it needn't be nearer the real one than the gap without."], "caution": "Some of these results are doubtful; see the notes after them.", "values": {"magnetic_order": "ferromagnetic", "kind_of_order_is_decided_in_this_method": true, "net_moment_μB_per_formula_unit": 6.0, "magnetisation_T": 0.23, "site_moments_μB": {"Ni": 1.52, "Pu": [1.8, 1.21], "O1": [-0.04, -0.08], "O2": -0.1}, "with_spin_orbit": {"sizes_of_spin_moments_μB": {"Ni": 1.52, "Pu": {"from": 1.13, "to": 1.66}}, "net_spin_moment_μB_per_formula_unit": 5.82}, "without_it_on_the_same_k_points": {"sizes_of_spin_moments_μB": {"Ni": 1.52, "Pu": {"from": 1.21, "to": 1.8}}, "net_spin_moment_μB_per_formula_unit": 6.0}, "list_of_orders_from_another_structure_or_filling": [{"order": "parallel spins", "energy_meV_per_magnetic_atom": 0}, {"order": "spins opposed in 1/3 of the Ni–Pu pairs at 3.65 Å, 2/3 of the Pu–Pu pairs at 3.90 Å and 2/3 at 6.18 Å", "energy_meV_per_magnetic_atom": 14.5}, {"order": "spins opposed in 1/6 of the Ni–Pu pairs at 3.65 Å, 1/3 of the Pu–Pu pairs at 3.90 Å and 1/3 at 6.18 Å", "energy_meV_per_magnetic_atom": 21}, {"order": "Ni opposed to Pu (spins opposed in all of the Ni–Pu pairs at 3.65 Å, none of the Pu–Pu pairs at 3.90 Å and none at 6.18 Å)", "energy_meV_per_magnetic_atom": 49}]}, "structure": {"cell": {"a": 7.805, "c": 17.255}, "sites": [["Cs", "6c", 0, 0, 0.3744], ["Ni", "3a", 0, 0, 0], ["Pu", "9d", 0.5, 0, 0.5], ["O", "18h", 0.1229, 0.8771, 0.9355], ["O", "18h", 0.1294, 0.8706, 0.1955]], "relaxed_in": "r²SCAN", "starting_structure": "a calculated one from the Alexandria database"}, "ground_state": {"method": "r²SCAN", "program": "dft", "energy_above_hull_meV_per_atom": 42}, "notes_on_the_results": {"notes": ["By their coarse meshes of k-points, the list's energies can be several meV off.", "The runs in the list of orders had another structure, spin state or filling of the orbitals than the ground state, so their energies don't measure the coupling of its spins.", "The pairs that O bridges at over 140° are Ni–O–Pu at 3.65 Å (142°).", "This is the lowest state found from eight collinear starts. The list's distances and energies, per Ni or Pu atom, are from rougher runs with fewer k-points, on the structure to which parallel spins first relaxed. With the two compared states relaxed and with the full k-points, the best other state (spins opposed in 1/3 of the Ni–Pu pairs at 3.65 Å, 2/3 of Pu–Pu at 3.90 Å and 1/3 at 6.18 Å) lies 13.3 meV per Ni or Pu atom higher. The list leaves out further states, from +26 up. In the list, the state at +21 is a metal.", "Parallel spins gain 28 meV per Ni or Pu atom by a distortion that changes the crystal's symmetry, to which an opposed order led, and the comparison allows for that. Much of that gain may come from another filling of the f orbitals, and not from the atoms' moves.", "A distortion to a lower symmetry strains the crystal by up to 1.1% and shifts atoms by up to 0.07 Å, which is averaged out in the structure that is given. Before that averaging, 2/3 of Pu has 6 O (2 at 1.87, 2 at 2.03 and 2 at 2.11 Å) and 1/3 has 6 O (2 at 1.84 and 4 at 2.18 Å); Ni has 6 O (4 at 1.99 and 2 at 2.02 Å)."]}}